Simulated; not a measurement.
{"formula": "BaAl2P2", "space_group": "P2_1/m", "property": "relaxed structure and formation energy", "method": {"name": "r²SCAN", "program": "dft", "known_error": "On compounds other than oxides and halides in our tests, it missed measured formation enthalpies by 0.06 eV per atom and volumes by 1.6% on average. Its competing phases and elements may have used any of our builds. Put on one zero, their energies agreed within 0.13 meV per atom in nine of ten, but about one magnetic run in fifty ended in another state."}, "notes": ["A learned potential took the relaxation's first steps, and DFT finished it. No distortion of lower symmetry was looked for, except any that an order of spins or orbitals brings, so the crystal may be unstable against one.", "The hull is built from a list of measured and predicted phases of these elements, in the same method. Most of those were relaxed by a learned potential and then loosely by DFT, which in a few left the potential's cell as it was.", "A label such as Ba1 counts that element's sites, in the structure's order.", "The formation energy is relative to bcc Ba, fcc Al and black P (measured enthalpies usually start from red P or else from white P, which lies higher)."], "caution": "Some of these results are doubtful; see the notes after them.", "values": {"formation_energy_eV_per_atom": -0.869, "energy_above_hull_meV_per_atom": 55, "cohesive_energy_eV_per_atom": 4.07, "band_gap_eV": 0.29, "gap_is_direct": false, "least_direct_gap_eV": 0.49, "density_g_per_cm3": 3.47, "volume_Å3_per_atom": 24.24, "magnetic_order": "none", "dimensions_of_bonding": 3, "is_polar": false, "nearest_neighbours_Å": {"Al–P": 2.4, "Ba–P": 3.15}, "neighbours": {"Ba1 and Ba2": "6 P at 3.15 to 3.49 Å", "Al1, Al2, Al3 and Al4": "3 P at 2.40 to 2.48 Å and 1 Al at 2.54 to 2.68 Å [AlP₃, with angles of 97, 108, 109 and 110°]", "P1, P2 and P4": "3 Al at 2.40 to 2.45 Å and 3 Ba at 3.15 to 3.31 Å", "P3": "3 Al (2 at 2.46 and 1 at 2.48 Å) and 3 Ba (2 at 3.25 and 1 at 3.49 Å)"}, "shortest_distances_of_other_pairs_Å": {"Ba–Al": 3.8, "Ba–Ba": 3.97}, "lowest_mixture_of_other_formulas": [{"formula": "Ba3Al3P5", "space_group": "R-3c", "share_of_atoms": 0.733, "formation_energy_eV_per_atom": -1.125, "structure_is_from": "the Materials Project"}, {"formula": "AlP", "space_group": "F-43m", "share_of_atoms": 0.133, "formation_energy_eV_per_atom": -0.746, "structure_is_from": "the Materials Project"}, {"formula": "Al", "share_of_atoms": 0.133}], "energy_above_that_mixture_meV_per_atom": 55}, "structure": {"cell": {"a": 9.715, "b": 3.968, "c": 12.589, "beta": 92.52}, "sites": [["Ba", "2e", 0.0545, 0.25, 0.3447], ["Ba", "2e", 0.6502, 0.25, 0.9042], ["Al", "2e", 0.0503, 0.25, 0.9078], ["Al", "2e", 0.262, 0.25, 0.7788], ["Al", "2e", 0.4663, 0.25, 0.3409], ["Al", "2e", 0.6796, 0.25, 0.4652], ["P", "2e", 0.0982, 0.25, 0.0973], ["P", "2e", 0.193, 0.25, 0.59], ["P", "2e", 0.5975, 0.25, 0.1764], ["P", "2e", 0.6803, 0.25, 0.656]], "relaxed_in": "r²SCAN", "before_relaxation": {"source": "a guess, made by putting other elements into another crystal's structure, and relaxing or resizing it with learned potentials", "space_group": "P2_1/m", "cell": {"a": 9.722, "b": 3.973, "c": 12.558, "beta": 92.54}, "sites": [["Ba", "2e", 0.058, 0.25, 0.3481], ["Ba", "2e", 0.6569, 0.25, 0.9077], ["Al", "2e", 0.0549, 0.25, 0.9107], ["Al", "2e", 0.269, 0.25, 0.7836], ["Al", "2e", 0.4646, 0.25, 0.3416], ["Al", "2e", 0.6802, 0.25, 0.4628], ["P", "2e", 0.0918, 0.25, 0.1014], ["P", "2e", 0.1946, 0.25, 0.5957], ["P", "2e", 0.5904, 0.25, 0.1749], ["P", "2e", 0.6816, 0.25, 0.6544]]}}, "notes_on_the_results": {"notes": ["With a gap as narrow as this crystal's, r²SCAN can put the wrong valley lowest, as it does in Ge.", "Through its 6 P, each Ba shares edges with 6 Ba and 4 Al, and corners with 10 Al. Through its 3 P, Al1 shares edges with 1 Ba and 2 Al, and corners with 7 Ba and 2 Al (Al–P–Al 108°). Through its 3 P, Al2 shares an edge with 1 Ba, and corners with 7 Ba and 6 Al (Al–P–Al 96 to 108°). Through their 3 P, Al3 and Al4 each share edges with 3 Ba, and corners with 3 Ba and 6 Al (Al–P–Al 92 to 109°).", "Another structure of this formula, one built by analogy with a form of BaGa₂P₂, in space group P2_1/c, lies 36 meV per atom below the crystal. That structure has a formation energy of −0.905 eV per atom and 24.3 Å³ per atom, and is listed with 20 atoms in its primitive cell. On its own mesh of k-points, that structure's gap is 1.3 eV in r²SCAN.", "The relaxed crystal is itself among the listed phases, one built by analogy with a form of BaIn₂P₂.", "No moments survive from a start with parallel spins.", "The band gap is indirect, from the zone-boundary point k = (0.5, 0, 0) to Γ. The least direct gap lies at a point near k = (0.28, 0, 0.21). Here k is in the reciprocal axes of the conventional cell.", "In r²SCAN, a gap as narrow as this crystal's is often half the real one, or less."]}, "run_times": {"relaxation_and_ground_state": ["The learned potential PET-MAD, first guess at the structure, which DFT may not use (20 atoms): 12 s on 4 vCPUs (AMD EPYC).", "r²SCAN single point, 2 runs (20 atoms): 13 s (30 k-points, light settings) and 16 s (20 k-points, spin-polarised) on 4 vCPUs (AMD EPYC).", "r²SCAN single point, 2 runs (20 atoms): 7 s (30 k-points, spin-polarised, light settings) and 9 s (84 k-points) on 16 vCPUs (AMD EPYC).", "r²SCAN relaxation (20 atoms, 48 k-points, 8 steps): 14 s on 16 vCPUs (AMD EPYC).", "r²SCAN single point with band energies, 3 runs (20 atoms, 48 k-points): from 8 s (bands at 10 k-points) to 15 s (bands at 95 k-points) on 16 vCPUs (AMD EPYC), summing to 32 s.", "Together these used 19 vCPU-minutes."]}}